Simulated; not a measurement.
{"formula": "Ca2GeO4", "space_group": "Pnma", "property": "point defect", "of": {"defect": "interstitial H"}, "method": {"name": "r²SCAN supercell at one k-point, searched from several starting structures in PBEsol, corrected for its size, and set against HSE06's band edges, with the energies of the states that are stable or nearly so from a larger supercell of 280 atoms", "program": "VASP 6.6.1, with our DFT code for the band edges and the permittivity, and pydefect 0.10.1 for the correction", "known_error": "This sort of defect wasn't checked systematically, but donors' levels deeper than 0.1 eV were 0.4 eV from measured ones on average, and anion vacancies' 0.6 eV; formation energies were 0.5 eV off for Schottky and Frenkel pairs, nearly all in halides, and a like calculation of neutral oxygen vacancies was 0.8 eV off; those tests had no larger supercell."}, "notes": ["Charges from +1 to −1 were calculated, in a supercell of 112 atoms whose images lie 12.5 Å apart. There, at one mean-value k-point, away from Γ, VASP relaxed 28 defect structures with PBEsol, and then, with r²SCAN, the best at each charge that the defect held. A relaxation stops, often at its first step in the second functional, once it is predicted to gain under 4 meV more in the first or 8 meV in the second, and that gain is counted. One that runs out of steps may have up to 50 meV left. The size correction (after Kumagai and Oba) uses a static permittivity of 7.6 to 8.1 by axis.", "Only its likeliest places were calculated, so a lower one may have been missed. Only the nearest neighbours are listed, so longer bonds may be left out. HSE06 often makes so wide a gap too narrow, by a few tenths of an eV or, in the widest, by over 2 eV, so levels may lie further from one edge or both than is given, and one just inside the true gap may be missed. The edges' error also passes into the formation energies of charged states, and of those with a shallow or localised carrier.", "The remaining notes are on the crystal's structure and ground state.", "The gap in r²SCAN is typically 20 to 30% too narrow, by our tests."], "caution": "Some of these results are doubtful; see the notes after them.", "structure": {"cell": {"a": 11.388, "b": 6.778, "c": 5.238}, "sites": [["Ca", "4a", 0, 0, 0], ["Ca", "4c", 0.2204, 0.25, 0.4922], ["Ge", "4c", 0.4039, 0.25, 0.9303], ["O", "4c", 0.0461, 0.25, 0.7124], ["O", "4c", 0.4072, 0.25, 0.2634], ["O", "8d", 0.1637, 0.5438, 0.2837]], "relaxed_in": "r²SCAN", "starting_structure": "a measured one from the Crystallography Open Database"}, "values": {"host_band_gap_eV": 5.46, "stable_charges": null, "transition_levels": [{"charges": "+1/0", "above_valence_band_eV": null, "below_conduction_band_eV": null}, {"charges": "0/-1", "above_valence_band_eV": null, "below_conduction_band_eV": null}], "formation_energy_with_fermi_level_at_valence_band_top_eV": {"+1": -2.06, "0": null, "-1": 5.91}, "formation_energy_with_fermi_level_in_mid_gap_eV": 0.67, "growth_for_these_energies": {"favours_the_defect": "most", "chemical_potentials_from_elements_at_0_K_eV": {"H": -0.71}, "in_equilibrium_with": ["H₂ gas at 1000 K and 1 bar"]}, "unpaired_electrons": {"+1": 0, "0": 1, "-1": 0}}, "ground_state": {"method": "r²SCAN", "program": "our DFT code", "energy_above_hull_meV_per_atom": 0, "magnetic_order": "none"}, "notes_on_the_results": {"notes": ["Aligned by the mean electrostatic potential, HSE06's valence-band top lies 0.79 eV below r²SCAN's, and its conduction-band bottom 0.34 eV above r²SCAN's, whose gap is 4.33 eV with the supercell's settings. Unless it is said below, a deep level stays put while those edges move, so its depth changes by that edge's shift.", "With r²SCAN, VASP also relaxed the states that are stable or nearly so in a larger supercell, of 280 atoms whose images lie 16.9 Å apart, and corrected them likewise. That changed their energies by −0.01 eV at +1, +0.01 eV at 0 with the electron trapped and +0.02 eV at −1. The results include those changes, while the structures, the relaxation that follows a capture and any other state's energy are the first cell's. Counting from the valence-band top, the first cell alone gave (+1/0) at 3.78 eV; (0/−1) unsettled at 4.16 eV. Not all of that is settled.", "The charges' crossing (+1/−1) lies 3.99 eV above the valence-band top.", "At a charge of +1, it has 1 O at 0.98 Å. At a charge of −1, it has 1 Ge at 1.68 Å and 1 Ca at 2.28 Å. At a charge of 0 the defect has the localised electron. 38% of its orbital is on one Ge, with 53% in all on four O nearby. The Ge's 4 bonds to O, of 1.73 to 1.88 Å, lengthen by between 0.05 and 0.74 Å. The Ge moves 0.23 Å relative to those neighbours. A bond breaks between one Ge and one O, which part from 1.88 to 2.63 Å.", "The following capture's numbers are only for information, and aren't settled, since the energy of one of its two charges isn't. At a charge of 0 the defect can capture a hole from the valence-band top, which frees 3.81 eV. The atoms then rearrange, by 5.5 amu^½ Å in mass-weighted distance, and give 2.47 eV to phonons, so the emission peaks at 1.33 eV. Of that relaxation, 0.32 eV is the correction for the cell's size, mostly for the ions' polarisation beyond it. The motion and its forces are only those within the cell. An atom moves by 1.5 Å or more, so that distance is too long if a like site lies nearer. By the forces that set off that motion, the phonons' mean energy is 47 meV, and so the Huang–Rhys factor is 52. That makes the band 0.81 eV wide at half its height in the cold, and 0.95 eV at 300 K. The two states' parabolas cross 0.18 eV up, which is the classical barrier to capture without light. Any error in HSE06's gap passes into these energies.", "At a charge of 0 the electron is loosely trapped. In our tests such ones came out up to 1.1 eV deeper than in HSE06, so that charge's energy and levels aren't settled.", "These numbers aren't settled, and are only for information. The charges that came out stable are +1, 0 and −1. With the Fermi level at the valence-band top, the formation energy came out at 1.75 eV at a charge of 0. A localised carrier's energy is from an orbital of the distorted cell without it, and moves with its band edge from r²SCAN to HSE06. Counted from the valence-band top, the runs put the level (+1/0) at 3.81 eV and the level (0/−1) at 4.17 eV.", "H₂ is taken as no richer than at 1000 K and 1 bar, and all else is at 0 K. Steam and hydrogen's other gaseous compounds are counted only as solids at 0 K, so in a crystal that hydrogen reduces easily the true formation energy is higher. With the Fermi level less than 2.06 eV above the valence-band top its energy is below zero, so it would form until it had pushed the Fermi level back.", "The remaining notes are on the crystal's structure and ground state.", "Learned potentials relaxed some other structures of this formula and put them higher, and DFT didn't calculate them, so one may still be lower."]}, "run_times": {"this_property": ["Our DFT code, r²SCAN single point (28 atoms, 24 k-points): 15 s on 4 vCPUs (AMD EPYC).", "Our DFT code, HSE06 single point with band energies (28 atoms, 18 k-points, bands at 6 k-points): 3.6 min on 16 vCPUs (AMD EPYC).", "Our DFT code, r²SCAN single point with band energies (28 atoms, 64 k-points, bands at 4 k-points): 23 s on 16 vCPUs (AMD EPYC).", "Our DFT code, r²SCAN DFPT Γ-point phonons, permittivity and Born charges with their ground state (28 atoms, 24 k-points, further k-points of its own for the field's response): 71 s on 16 vCPUs (AMD EPYC).", "pydefect, finite-size charge corrections, 34 runs: 2 to 3 s each on 4 vCPUs (AMD EPYC), summing to 86 s.", "Its runs, timed or not, include those on the perfect crystal, and any on an element, but not those behind its hull of competing phases."]}}